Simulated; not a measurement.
{"formula": "La2HCl3", "space_group": "C2/m", "property": "magnetic ground state among collinear orders", "method": {"name": "r²SCAN+rVV10", "program": "dft", "known_error": "On insulators without a U in our tests, it told rightly whether a magnet has a net moment or is an antiferromagnet in 124 of 135, missed measured ordered moments by 0.4 μB on average, and gave an order to 9 of 22 that really have none. Its competing phases and elements may have used any of our builds. Put on one zero, their energies agreed within 0.13 meV per atom in nine of ten, but about one magnetic run in fifty ended in another state."}, "notes": ["The moments are spins alone, and a site's is that within a sphere whose radius is about 0.4 of its atom's shortest bond.", "A label such as La2 counts that element's sites, in the structure's order."], "caution": "Some of these results are doubtful; see the notes after them.", "values": {"magnetic_order": "antiferromagnetic", "kind_of_order_is_decided_in_this_method": true, "net_moment_μB_per_formula_unit": 0.0, "site_moments_μB": {"La2": [0.12, -0.12]}, "list_of_orders": [{"order": "the ground state's order (spins opposed in all of the La2–La2 pairs at 4.59 Å, all at 5.88 Å and all at 7.30 Å)", "energy_meV_per_magnetic_atom": -16.6}, {"order": "spins opposed in all of the La2–La2 pairs at 4.59 Å, all at 5.88 Å and none at 7.30 Å", "energy_meV_per_magnetic_atom": -15.2}, {"order": "spins opposed in none of the La2–La2 pairs at 4.59 Å, all at 5.88 Å and none at 7.30 Å", "energy_meV_per_magnetic_atom": -12.6}, {"order": "spins opposed in none of the La2–La2 pairs at 4.59 Å, none at 5.88 Å and all at 7.30 Å", "energy_meV_per_magnetic_atom": -2.6}, {"order": "parallel spins", "energy_meV_per_magnetic_atom": 0}]}, "structure": {"cell": {"a": 16.161, "b": 4.063, "c": 10.501, "beta": 117.3}, "sites": [["La", "4i", 0.1047, 0, 0.4602], ["La", "4i", 0.3617, 0, 0.202], ["H", "4i", 0.065, 0, 0.6556], ["Cl", "4i", 0.1581, 0, 0.0084], ["Cl", "4i", 0.2604, 0, 0.3732], ["Cl", "4i", 0.4499, 0, 0.7598]], "relaxed_in": "r²SCAN+rVV10", "starting_structure": "a calculated one from the Alexandria database"}, "ground_state": {"method": "r²SCAN+rVV10", "program": "dft", "energy_above_hull_meV_per_atom": 45}, "notes_on_the_results": {"notes": ["By their coarse meshes of k-points, the list's energies can be several meV off.", "Spins are parallel out to 4.06 Å, and opposed in all of the La2–La2 pairs at 4.59 Å and in all at 5.79 Å. The spins form alternating (001) layers, 3.8 to 5.6 Å apart.", "This is the lowest state found from 13 collinear starts. The list's distances and energies, per magnetic atom, are from rougher runs with fewer k-points, on the structure relaxed from parallel spins. With the two compared states relaxed and with the full k-points, this state lies 32 meV per magnetic atom below parallel spins. Most of the moment lies outside the spheres of the atoms that count as magnetic, so these energies aren't couplings between those atoms' spins. The list leaves out the state without moments, which lies at +58. In the list, the states at −12.6, −2.6 and 0 are metals. The atoms that count as magnetic here are half of the La.", "In r²SCAN+rVV10, a gap as narrow as this crystal's is often half the real one, or less."]}}